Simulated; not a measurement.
{"formula": "Ac3MoO6Cl3", "space_group": "P6_3/m", "property": "relaxed structure and formation energy", "method": {"name": "r²SCAN", "program": "dft", "known_error": "On oxides and halides in our tests, it missed measured formation enthalpies by 0.07 eV per atom and volumes by 1% on average."}, "notes": ["A learned potential took the relaxation's first steps, and DFT finished it. No distortion of lower symmetry was looked for, except any that an order of spins or orbitals brings, so the crystal may be unstable against one.", "The values with spin–orbit coupling rest on a further run, with no atom moved. All the others leave it out.", "The hull is built from a list of measured and predicted phases of these elements, in the same method. Most of those were relaxed by a learned potential and then loosely by DFT, which in a few left the potential's cell as it was.", "In our tests the cohesive energies of 22 transition metals missed by 0.4 eV per atom on average, and a compound carries its elements' errors in proportion.", "The formation energy is relative to fcc Ac, bcc Mo, O₂ molecules and Cl₂ molecules.", "Our list of phases has no other structure of this formula, so none was compared.", "Actinium has no stable isotope, so this crystal is radioactive.", "The gap in r²SCAN is typically 20 to 30% too narrow, by our tests."], "values": {"formation_energy_eV_per_atom": -3.178, "energy_above_hull_meV_per_atom": 0, "cohesive_energy_eV_per_atom": 6.03, "band_gap_eV": 2.75, "gap_is_direct": false, "least_direct_gap_eV": 2.8, "density_g_per_cm3": 7.19, "volume_Å3_per_atom": 17.4, "magnetic_order": "none", "formation_energy_with_spin_orbit_eV_per_atom": -3.173, "band_gap_with_spin_orbit_eV": 2.74, "least_direct_gap_with_spin_orbit_eV": 2.79, "dimensions_of_bonding": 3, "is_polar": false, "nearest_neighbours_Å": {"Mo–O": 1.93, "Ac–O": 2.52, "Ac–Cl": 3.05}, "neighbours": {"Ac": "6 O (2 at 2.52, 2 at 2.63 and 2 at 2.75 Å) and 4 Cl (1 at 3.05, 2 at 3.13 and 1 at 3.17 Å)", "Mo": "6 O at 1.93 Å [MoO₆ trigonal prism]", "O": "1 Mo at 1.93 Å and 3 Ac (1 at 2.52, 1 at 2.63 and 1 at 2.75 Å)", "Cl": "4 Ac (1 at 3.05, 2 at 3.13 and 1 at 3.17 Å)"}, "shortest_distances_of_other_pairs_Å": {"Ac–Mo": 3.71}, "lowest_mixture_of_other_formulas": [{"formula": "AcMoO4Cl", "space_group": "C2/m", "share_of_atoms": 0.538, "formation_energy_eV_per_atom": -2.79, "structure_is_by_analogy": true}, {"formula": "AcOCl", "space_group": "P4/nmm", "share_of_atoms": 0.462, "formation_energy_eV_per_atom": -3.519, "structure_is_from": "the Materials Project"}], "energy_above_that_mixture_meV_per_atom": -51}, "structure": {"cell": {"a": 9.681, "c": 5.573}, "sites": [["Ac", "6h", 0.4051, 0.0902, 0.25], ["Mo", "2c", "1/3", "2/3", 0.25], ["O", "12i", 0.1678, 0.5294, 0.0275], ["Cl", "6h", 0.047, 0.8058, 0.25]], "relaxed_in": "r²SCAN", "before_relaxation": {"source": "a guess, made by putting other elements into another crystal's structure, and relaxing or resizing it with learned potentials", "space_group": "P6_3/m", "cell": {"a": 9.632, "c": 5.545}, "sites": [["Ac", "6h", 0.4092, 0.0906, 0.25], ["Mo", "2c", "1/3", "2/3", 0.25], ["O", "12i", 0.1663, 0.526, 0.0253], ["Cl", "6h", 0.0449, 0.8096, 0.25]]}}, "notes_on_the_results": {"notes": ["Through its 6 O and 4 Cl, Ac shares faces with 4 Ac, edges with 4 Ac and 3 Mo, and corners with 4 Ac. Through its 6 O, Mo shares edges with 9 Ac.", "The relaxed crystal is itself among the listed phases, one built by analogy with a form of La₃WO₆Cl₃.", "No moments survive from a start with parallel spins.", "The band gap is indirect, from K to Γ. The least direct gap lies at Γ."]}, "run_times": {"relaxation_and_ground_state": ["The learned potential PET-MAD, first guess at the structure, which DFT may not use (26 atoms): 15 s on 4 vCPUs (AMD EPYC).", "r²SCAN single point, 2 runs (26 atoms): 24 s (16 k-points) and 2.4 min (36 k-points, spin-polarised) on 4 vCPUs (Intel Xeon).", "r²SCAN single point (26 atoms, 112 k-points): 19 s on 16 vCPUs (Intel Xeon).", "r²SCAN relaxation (26 atoms, 36 k-points, 7 steps): 63 s on 16 vCPUs (Intel Xeon).", "r²SCAN single point with band energies, 2 runs (26 atoms, 36 k-points): 12 s (bands at 18 k-points) and 26 s (bands at 54 k-points) on 16 vCPUs (Intel Xeon).", "r²SCAN+SOC single point with band energies (26 atoms, 16 k-points, bands at 10 k-points): 2.8 min on 16 vCPUs (Intel Xeon).", "Together these used 89 vCPU-minutes."]}}